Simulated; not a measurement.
{"what": "The least recoil energy that knocks O off a surface, as in sputtering and in the ion step of plasma atomic layer etching", "surface": "chlorinated monoclinic HfO₂(-111), with 2.3 terminal Cl and 6.9 bridging Cl per nm²", "kick": "It's given to the O atom, along the outward normal.", "series": "Other records change the material, its ending, the modifier, its coverage, the kicked atoms or the angle.", "method": "Born–Oppenheimer molecular dynamics in plane-wave PAW DFT, with r²SCAN in VASP, a cutoff of 400 eV and no dipole correction. It has Γ alone, Gaussian smearing of 0.08 eV, whose free energy it follows, and the PAW files Cl, Hf_pv and O.", "search": "The kicked atoms are given one common velocity, and the rest start still, at 0 K. Velocity Verlet moves them on VASP's forces, with no thermostat and a time step that keeps each move under about 0.1 Å. As bonds stretch, the electrons are solved again from spin-polarised starts, and a lower state is taken. A trial near the threshold then goes back to about where that state became the lower. The energy that it still gains is added to the outward motion of the kicked atoms and their ligands. A trial ends once the leading atom has turned back, or has come clear, with whatever it carries, by 2.5 Å more than the covalent radii's sum and at least 4 Å, or by 0.8 Å less once it's over the whole slab and pulled by under 0.2 eV/Å. One that does neither in 1.6 ps or 700 steps, or that nears the slab's next image, counts as not leaving. One that is clear counts as leaving if it has energy to spare. That is its kinetic energy along the normal, less the binding that remains and the numerical drift of the total energy, of which a hot molecule, or one with atoms that weren't kicked, is charged only its rise's share. The binding comes from the slab and the fragment calculated apart, each neutral and as it stands. Kicks are tried until one that takes it off and one that doesn't lie within 6%. That assumes that a stronger kick never does less, which can fail where the atom runs into others or can take them with it. Where that seemed likely, a weaker kick was tried too.", "limits": "This is one site and one direction, and counts only the first flight. What leaves is taken to be neutral, and the electrons stay in their lowest state that was found. Their total spin is free to change, which a real flight may be too quick for, and would then cost more. There are no vibrations, which would spread the threshold, and no spin–orbit coupling, which would lower it for a heavy open-shell atom. It isn't the ion energy at which sputtering begins, since an ion passes on only part of its energy, and that has to be turned outwards.", "check_against_measurements": "Three thresholds in r²SCAN were checked against electron-beam damage. A threshold's largest part is the energy to free an atom, which was checked by 24 elements' cohesive energies, without zero-point or spin–orbit terms. In r²SCAN those are a mean of 0.36 eV (6%) off, and the differences between elements 0.51 eV (25%), of which 94% have the right sign. The three thresholds meet the marks that were set beforehand, and those differences miss theirs, of 20%. Neither check has a surface of this sort, so it's unchecked.", "slab": "Hf₃₆Cl₂₄O₆₀, over 131 Å². The slab was cut from the bulk crystal, with 3 trilayers, of which the lowest is held. Some of the top layer's O were each exchanged for two Cl, at places that were sought with the learned potential PET-MAD and ranked in r²SCAN+rVV10. Its back has the same ending, which is held too. Its Cl are crowded, as close as about 3 Å, so taking one off also releases strain. Its lattice is r²SCAN+rVV10's, from our DFT code. Its free atoms were relaxed in r²SCAN in VASP, to a largest force of 0.03 eV/Å.", "threshold_in_r²SCAN": {"eV": 13.4, "between_eV": [13.22, 13.65], "found": "as the middle of those two kicks, to within 1.6%", "the_O_leaves_just_above_it_as": "O", "ratio_to_the_frozen_removal_energy": 1.41}, "the_kicked_atoms": {"about": "In r²SCAN, before the kick. Bonds are judged by distance, up to 1.25 times the covalent radii's sum, but none is counted between a compound's cations, and only one for an H on a non-metal. Bader's charges scatter by about 0.1 e between like atoms.", "kicked_mass_Da": 16.0, "depth_of_the_O_under_the_highest_atom_Å": 3.14, "bonds_to_the_rest_Å": {"O–Hf": [2.08, 2.18, 2.21, 2.31]}, "in_the_way": "Going straight, a kicked O would pass 1.43 Å from Cl 118. They're 3.45 Å apart at rest, and their covalent radii sum to 1.68. So it probably has to squeeze past, and the threshold may not be a measure of its bonds alone.", "Bader_charges_e": {"the_kicked_O": -1.33, "mean_of_the_atoms_that_hold_it": {"Hf": 2.58}}, "the_slab's_gap_on_these_k_points_eV": 3.66}, "frozen_removal_energy": {"about": "The energy to take the kicked atoms far away with every atom frozen, theirs and the slab's, as single points on the r²SCAN structure. The slab and the free atoms are each neutral, and each the lowest that a few starting spins led to. The other methods start from r²SCAN's electronic states, and only rVV10 has long-range dispersion. Nothing relaxes, so it's more than a desorption energy.", "eV": {"r²SCAN": 9.54, "r²SCAN+rVV10": 9.67, "PBEsol": 9.75, "RPBE": 8.61, "HSE06": 9.13}, "the_methods": "agree that it costs energy", "spread_eV": 1.14, "spread_%_of_r²SCAN's": 12.0, "moments_in_r²SCAN_μB": {"free O": 2, "the slab that is left": 0.0}}, "trials_in_r²SCAN": [{"kick_eV": 11.24, "outcome": "the O turned back", "after_fs": 132, "steps_calculated": 68, "highest_rise_Å": 3.84, "gained_by_changes_of_spin_state_eV": 0.04, "drift_of_the_total_energy_%_of_the_kick": 1.8}, {"kick_eV": 12.6, "outcome": "OCl comes clear, but would fall back", "after_fs": 358, "steps_calculated": 153, "highest_rise_Å": 5.88, "kinetic_energy_along_the_normal_eV": 0.05, "binding_that_remains_eV": 0.18, "spare_eV": -0.25, "gained_by_changes_of_spin_state_eV": 0.06, "drift_of_the_total_energy_%_of_the_kick": 2.3}, {"kick_eV": 13.22, "outcome": "OCl comes clear, but would fall back", "after_fs": 172, "steps_calculated": 98, "highest_rise_Å": 6.17, "kinetic_energy_along_the_normal_eV": 0.27, "binding_that_remains_eV": 0.42, "spare_eV": -0.29, "gained_by_changes_of_spin_state_eV": 0.04, "drift_of_the_total_energy_%_of_the_kick": 1.6}, {"kick_eV": 13.65, "outcome": "O leaves", "after_fs": 102, "steps_calculated": 81, "highest_rise_Å": 6.77, "kinetic_energy_along_the_normal_eV": 2.07, "binding_that_remains_eV": 0.06, "spare_eV": 1.8, "gained_by_changes_of_spin_state_eV": 0.07, "drift_of_the_total_energy_%_of_the_kick": 1.6}], "the_slowest_flight_that_left": {"about": "In r²SCAN, after the kick of 13.65 eV. The rise, the kinetic energy and the pull are along the normal, for the centre of mass of the kicked atoms with any ligands that hung on them, less any that have broken away. Their moment is that within the PAW spheres, which hold only part of it.", "columns": ["fs", "rise_Å", "kinetic_energy_eV", "the_cell's_potential_energy_eV", "pull_back_eV_per_Å", "moment_μB"], "rows": [[4.25, 0.54, 12.65, 1.01, 3.15, 0.0], [8.78, 1.07, 10.42, 3.17, 5.31, 0.0], [13.02, 1.52, 7.67, 5.76, 6.71, 0.0], [19.13, 2.05, 5.09, 8.16, 3.97, 0.25], [26.32, 2.58, 4.4, 8.65, 0.77, 0.0], [32.56, 3.02, 3.84, 8.98, 1.42, 0.0], [40.7, 3.55, 3.31, 9.32, 0.74, 0.0], [49.42, 4.08, 2.78, 10.02, 1.36, 0.0], [57.36, 4.52, 2.26, 10.54, 0.94, 0.0], [67.59, 5.04, 2.12, 10.73, -0.44, 1.34], [77.73, 5.56, 2.23, 10.77, 0.03, 1.44], [87.86, 6.08, 2.16, 10.87, 0.15, 1.51], [96.44, 6.51, 2.1, 10.84, 0.08, 1.54]], "hardest_pull_eV_per_Å": 6.71, "at_a_rise_of_Å": 1.52, "as_O_comes_clear": {"angle_from_the_normal_deg": 15, "kinetic_energy_of_its_sideways_motion_eV": 0.15, "kinetic_energy_of_the_slab_eV": 0.85, "largest_move_of_an_atom_of_the_slab_Å": 0.96}}, "least_energy_of_a_particle_that_could_give_the_kick": {"about": "By the kinematics of one elastic head-on collision, from the r²SCAN threshold. They hold only for one direct hit from behind the atom, as by an electron that has crossed a thin foil, and aren't thresholds for a plasma's ions.", "an_ion_eV": {"He": 21.0, "Ne": 13.6, "Ar": 16.4, "Kr": 25.0, "Xe": 34.7}, "an_electron_keV": 90.0}, "tests_of_the_method": {"The frozen removal energy in r²SCAN on a shifted 2×2 mesh": {"eV": 9.54, "difference_eV": 0.01, "difference_%": 0.1}}, "structure": {"about": "In Å, with atoms counted from 0.", "cell": [[11.87, 0.0, 0.0], [-4.945, 11.033, 0.0], [0.0, 0.0, 25.3]], "symbols": ["Cl", "Cl", "Cl", "Cl", "Cl", "Cl", "Cl", "Cl", "Cl", "Cl", "Cl", "Cl", "Hf", "Hf", "Hf", "O", "O", "O", "Hf", "Hf", "Hf", "O", "O", "O", "Hf", "Hf", "Hf", "O", "O", "O", "Hf", "Hf", "Hf", "O", "O", "O", "O", "O", "O", "O", "O", "O", "O", "O", "O", "O", "O", "O", "O", "O", "O", "Hf", "Hf", "Hf", "O", "O", "O", "Hf", "Hf", "Hf", "Hf", "Hf", "Hf", "O", "O", "O", "Hf", "Hf", "Hf", "O", "O", "O", "O", "O", "O", "O", "O", "O", "O", "O", "O", "O", "O", "O", "O", "O", "O", "Hf", "Hf", "Hf", "O", "O", "O", "Hf", "Hf", "Hf", "O", "O", "O", "Hf", "Hf", "Hf", "O", "O", "O", "Hf", "Hf", "Hf", "Cl", "Cl", "Cl", "Cl", "Cl", "Cl", "Cl", "Cl", "Cl", "Cl", "Cl", "Cl"], "positions": [[5.172, 9.465, 2.0], [4.512, 2.11, 2.0], [-1.092, 5.788, 2.001], [5.913, 6.187, 2.468], [-0.351, 2.509, 2.469], [0.31, 9.863, 2.469], [7.944, 3.608, 2.684], [-3.265, 10.963, 2.684], [2.34, 7.286, 2.684], [-3.322, 7.982, 2.99], [2.283, 4.305, 2.99], [7.888, 0.628, 2.99], [3.989, 6.012, 4.177], [9.594, 2.335, 4.177], [-1.616, 9.69, 4.177], [4.785, 4.146, 4.191], [10.39, 0.469, 4.192], [-0.821, 7.824, 4.192], [3.752, 2.41, 4.281], [4.412, 9.765, 4.281], [-1.853, 6.087, 4.281], [4.139, 0.48, 4.472], [4.799, 7.835, 4.473], [-1.466, 4.158, 4.473], [6.784, 7.429, 4.666], [0.519, 3.752, 4.666], [6.124, 0.074, 4.667], [2.44, 9.406, 4.759], [1.78, 2.051, 4.759], [8.045, 5.728, 4.76], [1.112, 7.775, 4.874], [6.717, 4.098, 4.874], [0.452, 0.42, 4.874], [0.29, 5.77, 5.122], [6.556, 9.447, 5.122], [5.896, 2.092, 5.122], [-0.585, 2.196, 5.509], [5.68, 5.873, 5.509], [0.076, 9.551, 5.509], [2.778, 6.569, 5.671], [8.383, 2.891, 5.671], [-2.828, 10.246, 5.671], [3.759, 2.913, 6.388], [4.419, 10.268, 6.388], [-1.846, 6.59, 6.388], [7.28, 7.544, 6.746], [1.015, 3.867, 6.746], [6.62, 0.189, 6.746], [0.235, 0.289, 6.978], [0.895, 7.644, 6.978], [6.5, 3.966, 6.978], [5.435, 2.033, 7.279], [6.095, 9.388, 7.279], [-0.17, 5.71, 7.279], [-1.411, 4.086, 7.462], [4.194, 0.408, 7.462], [4.854, 7.763, 7.463], [0.386, 9.67, 7.616], [5.991, 5.993, 7.616], [-0.275, 2.315, 7.616], [2.926, 7.151, 7.663], [8.531, 3.473, 7.663], [-2.679, 10.828, 7.663], [4.065, 5.369, 7.818], [-1.54, 9.046, 7.818], [9.67, 1.691, 7.818], [2.829, 3.737, 7.979], [8.434, 0.059, 7.979], [-2.776, 7.414, 7.979], [1.752, 1.819, 8.292], [8.017, 5.497, 8.292], [2.412, 9.174, 8.292], [-3.972, 9.262, 8.51], [1.633, 5.585, 8.51], [7.238, 1.907, 8.51], [4.501, 2.855, 8.872], [5.162, 10.21, 8.872], [-1.104, 6.532, 8.873], [0.526, 10.232, 9.638], [6.131, 6.555, 9.638], [-0.135, 2.877, 9.638], [-2.377, 10.934, 9.743], [8.834, 3.579, 9.744], [3.228, 7.256, 9.743], [-3.237, 7.356, 10.138], [2.368, 3.678, 10.138], [7.974, 0.001, 10.138], [2.203, 9.029, 10.4], [7.808, 5.352, 10.4], [1.543, 1.674, 10.4], [6.471, 3.735, 10.518], [0.866, 7.412, 10.519], [0.206, 0.057, 10.519], [-3.482, 9.379, 10.56], [2.123, 5.701, 10.559], [7.728, 2.024, 10.56], [4.098, 5.297, 10.821], [9.703, 1.619, 10.821], [-1.507, 8.975, 10.821], [4.493, 3.368, 10.985], [5.153, 10.723, 10.985], [-1.113, 7.045, 10.985], [3.465, 1.625, 11.084], [4.125, 8.98, 11.084], [-2.141, 5.302, 11.085], [-0.704, 10.792, 11.123], [4.901, 7.115, 11.123], [-1.364, 3.437, 11.123], [6.64, 8.822, 12.243], [0.375, 5.144, 12.243], [5.98, 1.467, 12.243], [0.315, 2.178, 12.59], [0.975, 9.534, 12.59], [6.58, 5.856, 12.59], [-2.61, 10.618, 12.807], [2.995, 6.941, 12.807], [8.6, 3.263, 12.808], [3.791, 3.652, 13.28], [-1.811, 7.33, 13.281], [4.452, 11.007, 13.28]], "held_atoms": [0, 1, 2, 3, 4, 5, 6, 7, 8, 9, 10, 11, 12, 13, 14, 15, 16, 17, 18, 19, 20, 21, 22, 23, 24, 25, 26, 27, 28, 29, 30, 31, 32, 33, 34, 35, 36, 37, 38, 39, 40, 41], "kicked_atoms": [84], "direction_of_the_kick": [0, 0, 1], "moves_of_over_0.2_Å_by_the_end_of_the_trial_at_13.65_eV": {"O 84": [0.63, 0.62, 6.78], "O 98": [-0.14, -0.08, 0.24], "O 104": [-0.11, 0.08, 0.19], "Cl 113": [-0.18, -0.05, 0.08], "Cl 118": [0.69, -0.08, 0.67]}}, "run_times": ["r²SCAN relaxation in VASP (120 atoms): 1,128 s on 32 vCPUs (AMD EPYC).", "single point in VASP (r²SCAN), 7 runs (118 to 120 atoms): 141 to 1,617 s each on 32 vCPUs (AMD EPYC, Intel Xeon).", "single points of a free atom or molecule in VASP, in several spin states (r²SCAN), 3 runs (1 to 2 atoms): 37 to 49 s each on 16 vCPUs (AMD EPYC, Intel Xeon).", "a leg of a r²SCAN trajectory in VASP, 19 runs (120 atoms): 1,114 to 5,993 s each on 32 vCPUs (AMD EPYC, Intel Xeon).", "single points in VASP (r²SCAN, r²SCAN+rVV10, PBEsol, RPBE), 2 runs (119 to 120 atoms): 211 to 327 s each on 32 vCPUs (AMD EPYC, Intel Xeon).", "single points of a free atom or molecule in VASP, in several spin states (r²SCAN, r²SCAN+rVV10, PBEsol, RPBE) (1 atoms): 45 s on 16 vCPUs (AMD EPYC).", "r²SCAN single point in VASP, with Bader's charges by critic2 (120 atoms): 164 s on 32 vCPUs (AMD EPYC).", "single points in VASP (r²SCAN, HSE06), 2 runs (119 to 120 atoms): 1,185 to 1,925 s each on 32 vCPUs (AMD EPYC).", "single points of a free atom or molecule in VASP, in several spin states (r²SCAN, HSE06) (1 atoms): 55 s on 16 vCPUs (AMD EPYC)."]}